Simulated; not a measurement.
{"formula": "Hf2ZrCu4Ge4", "space_group": "Immm", "property": "electric field gradients and quadrupole couplings", "method": {"name": "r²SCAN", "program": "dft", "known_error": "In our tests on 74 crystals, 83 quadrupole couplings of various elements lay typically 10% from the measured ones, and within 25% four times in five, though small ones can be far off."}, "notes": ["The gradients are for atoms at rest. Vzz is the tensor's principal value of largest size. A coupling is the size of eQVzz/h, for the isotope's tabulated quadrupole moment Q (Stone, IAEA, INDC(NDS)-0833, 2021). A site's number counts its element's sites in the structure's order.", "Spin–orbit coupling is left out, which can move the gradients at and beside Hf. In our tests it moved some heavy elements' by next to nothing, and Bi's in Bi₂Se₃ by over half."], "caution": "Some of these results are doubtful; see the notes after them.", "structure": {"cell": {"a": 3.965, "b": 6.512, "c": 13.2}, "sites": [["Hf", "4i", 0, 0, 0.3763], ["Zr", "2b", 0, 0.5, 0.5], ["Cu", "8l", 0, 0.1932, 0.1714], ["Ge", "4g", 0, 0.3015, 0], ["Ge", "4j", 0.5, 0, 0.2169]], "relaxed_in": "r²SCAN", "starting_structure": "a calculated one from the Open Quantum Materials Database"}, "values": {"sites": {"Hf": {"Vzz_1e21_V_per_m2": 5.96, "asymmetry": 0.64, "isotope": "177Hf", "quadrupole_coupling_size_MHz": 486, "highest_NQR_line_MHz": 99.6}, "Zr": {"Vzz_1e21_V_per_m2": -2.0, "asymmetry": 0.42, "isotope": "91Zr", "quadrupole_coupling_size_MHz": 8.49, "highest_NQR_line_MHz": 2.47}, "Cu": {"Vzz_1e21_V_per_m2": -1.36, "asymmetry": 0.53, "Vzz_axis": "along b (towards a neighbouring Cu)", "isotope": "63Cu", "quadrupole_coupling_size_MHz": 7.24, "highest_NQR_line_MHz": 3.79}, "Ge1": {"Vzz_1e21_V_per_m2": 5.45, "asymmetry": 0.2, "isotope": "73Ge", "quadrupole_coupling_size_MHz": 25.9, "highest_NQR_line_MHz": 4.29}, "Ge2": {"Vzz_1e21_V_per_m2": 7.76, "asymmetry": 0.17, "isotope": "73Ge", "quadrupole_coupling_size_MHz": 36.8, "highest_NQR_line_MHz": 6.11}}}, "ground_state": {"method": "r²SCAN", "program": "dft", "energy_above_hull_meV_per_atom": 36, "magnetic_order": "none"}, "notes_on_the_results": {"notes": ["By Löwdin's projections, Cu's d orbitals hold 9.69 electrons, and dxy + dx²−y² − (dxz + dyz)/2 − dz² is +0.01, with z along the axis of Vzz. These counts move charge from anions to cations, so they compare only between sites with like neighbours, and to about 0.03 electron. A positive imbalance makes Vzz more positive, but uneven p orbitals, which aren't counted, often outweigh it.", "At Hf, Zr, Ge1 and Ge2, a coarser mesh of k-points may change the gradient by up to a quarter, or by 0.04 × 10²¹ V/m² where it is small."]}, "run_times": {"this_property": ["r²SCAN single point with electric field gradients (11 atoms, 1,080 k-points): 33 s on 16 vCPUs (Intel Xeon).", "r²SCAN single point with electric field gradients (11 atoms, 540 k-points): 94 s on 4 vCPUs (Intel Xeon).", "r²SCAN single point (11 atoms, 540 k-points): 1.7 min on 4 vCPUs (Intel Xeon).", "Together these used 22 vCPU-minutes."]}}